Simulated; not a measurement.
{"formula": "CdPtBr5", "space_group": "C2/c", "property": "Bader charges", "method": {"name": "r²SCAN+rVV10, with Bader's analysis of the density", "program": "our DFT code", "known_error": "In our tests on over 100 crystals, our DFT code's and VASP's mean charges of an element differed by 0.01 e in the median, and by about 0.3 e at most, in perchlorates, where our DFT code's match a calculation with all the electrons."}, "notes": ["A Bader charge is not an oxidation state: in a salt it's usually smaller, and in an alloy it also counts how the atoms share the space.", "Our own script averages the atoms' charges, and gives any maximum of the density on a bond between two like atoms of a non-metal or metalloid to those atoms.", "The values leave out spin–orbit coupling.", "The remaining notes are on the crystal's structure and ground state.", "The ground state leaves out spin–orbit coupling, which may narrow its gap.", "r²SCAN+rVV10 can choose the wrong magnetic order, or give one to a crystal that really has none."], "caution": "The crystal's structure or ground state is in some doubt; see the notes after the results.", "values": {"mean_charges_e": {"Cd": 1.06, "Pt": 0.54, "Br": -0.32}, "mean_basin_volumes_Å3": {"Cd": 18.7, "Pt": 17.7, "Br": 31.8}}, "structure": {"cell": {"a": 9.832, "b": 8.581, "c": 10.003, "beta": 112.1}, "sites": [["Cd", "4e", 0, 0.0667, 0.25], ["Pt", "4c", 0.25, 0.25, 0], ["Br", "4e", 0, 0.7466, 0.25], ["Br", "8f", 0.0973, 0.3165, 0.1374], ["Br", "8f", 0.2063, 0.0298, 0.5174]], "relaxed_in": "r²SCAN+rVV10", "starting_structure": "a calculated one from the Alexandria database"}, "ground_state": {"method": "r²SCAN+rVV10", "program": "our DFT code", "energy_above_hull_meV_per_atom": 41, "magnetic_order": "antiferromagnetic"}, "notes_on_the_results": {"notes": ["The remaining notes are on the crystal's structure and ground state.", "In r²SCAN+rVV10, a gap as narrow as this crystal's is often half the real one, or less."]}, "run_times": {"this_property": ["Our DFT code, r²SCAN+rVV10 single point with Bader charges (28 atoms, 120 k-points, spin-polarised): 5.8 min on 16 vCPUs (Intel Xeon)."]}}